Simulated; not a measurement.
{"material": "SrZr₀.₂₅Sn₀.₇₅O₃/KTaO₃ on KTaO₃(001)", "family": "junctions of perovskite oxides", "design": {"substrate": "KTaO3", "face": "001", "first": "SrZr0.25Sn0.75O3", "second": "KTaO3"}, "junction": "SrZr₀.₂₅Sn₀.₇₅O₃/KTaO₃ on KTaO₃(001)", "structure": "perovskite", "substrate": "KTaO₃", "face": "(001)", "method": {"program": "dft", "version": "0.2.0 for most permittivities and relaxations of superlattices", "settings": "PAW at 520 eV. Each layer is relaxed in r²SCAN as a strained bulk crystal. Its band edges are those of a dielectric-dependent hybrid, which is PBE0 with its share of exact exchange set once to the inverse of the layer's electronic permittivity in r²SCAN. r²SCAN adds the shifts from a finer k-mesh and from spin–orbit coupling. The potentials at the atoms of an r²SCAN superlattice line up the two layers, whose middles are held while the interfaces relax, and the barriers are the mean of its two interfaces'."}, "check_against_measurements": {"summary": "The barrier for holes was compared with five measured junctions (Schafranek et al., 2011; Treske et al., 2015; Baniecki et al., 2017; Kim et al., 2019; Hoffmann et al., 2026), which are too few for a verdict. Two of the five are photoemission values that their authors think 0.3 and 0.4 eV too small, and two more junctions were left out since laboratories disagree. Its mean error was 0.58 eV in a value, more than the measured values' mean size of 0.34 eV, and 0.43 eV in a change between two junctions, which beats predicting no change (0.73 eV) only through one of the five. Two barriers calculated as 1.1 eV were measured as 0.16 and 0.30 eV, and one calculated as −0.54 eV as 0.15 eV. HSE06, which hadn't been chosen beforehand, did better on the same five, with 0.37 eV in a value and 0.16 eV in a change. The barrier for electrons did worse than predicting no change, with a mean error of 1.2 eV on six junctions, whose values were derived from valence offsets and gaps, or from tunnelling fits that their authors call underestimates (Kim et al., 2017 and 2019; Cho et al., 2021). Alloys and the gaps are unchecked.", "properties": {"barrier for holes": {"bar": "missed, with too few cases, an error in a change of 0.43 eV, against a bar of 0.35 and 0.73 for predicting no change, and an error in a value of 0.58 eV, against a bar of 0.17", "least_change_taken_as_resolved": "0.75 eV"}}, "failed": {"barrier for electrons": "an error in a change of 0.83 eV, against a bar of 0.13 and 0.27 for predicting no change"}}, "warnings": "An alloy is one small ordered cell, the interfaces are undoped, and the atoms don't vibrate. Whether a layer could be grown, or would relax its strain, separate or take another structure, is untested. Each bulk layer keeps a centre of inversion, so a ferroelectric is calculated unpolarised. The superlattice's free planes can polarise. In five junctions with a titanate, barring their moves in the plane changed the r²SCAN line-up by up to 0.05 eV. Relaxed in the DFT code's r²SCAN, eleven alloys' lattice constants lay from 0.1% below to 0.8% above the interpolated ones, so an alloy's strains can be out by that much. Two B cations in equal amounts are in rock-salt order, whose gap may be far from a random alloy's. The layers share an AO plane at one interface and a BO₂ plane at the other, and the barriers are the mean of the two. Those planes leave no charge even where the cations' valences differ, so any electron gas is left out.", "definitions": "The barrier for electrons is the second layer's conduction edge less the first's, and that for holes is the first's valence edge less the second's. Of the four methods, the last is the result, and the only one that the check against measurements speaks of. The substrate only sets the lattice in the plane. Strain is positive under tension, against a lattice that in an alloy is interpolated linearly between calculated ones.", "barriers_from_the_first_layer_into_the_second_eV": {"r²SCAN": {"electrons": -1.15, "holes": -0.079}, "HSE06": {"electrons": -1.07, "holes": -0.175}, "dielectric-dependent hybrid": {"electrons": -1.199, "holes": -0.476}, "that hybrid with spin–orbit coupling": {"electrons": -1.349, "holes": -0.477}}, "calculated_alignment": "straddling (type I)", "layers": [{"material": "SrZr₀.₂₅Sn₀.₇₅O₃", "is_an_ordered_model_of_an_alloy": true, "strains_along_the_cell_vectors_in_the_plane_percent": [-1.78, -1.78], "principal_strains_in_the_plane_percent": [-1.78, -1.78], "strain_along_the_growth_percent": 1.45, "mean_bonds_A": {"Zr–O": 2.074, "Sn–O": 2.05}, "mean_B_O_B_angles_degrees": {"in the plane": 156.1, "across the plane": 161.5}, "electronic_permittivity_r2scan": 3.96, "share_of_exact_exchange": 0.253, "orbitals_of_the_edges_r2scan": {"valence": {"O 2p": 0.992}, "conduction": {"O 2s": 0.237, "O 2p": 0.195, "Zr 5s": 0.027, "Zr 4d": 0.008, "Sn 5s": 0.405, "Sr 4s": 0.009, "Sr 5s": 0.115}}, "gap_eV": {"r²SCAN": 3.856, "HSE06": 4.824, "dielectric-dependent hybrid": 5.597, "that hybrid with spin–orbit coupling": 5.602}, "structure_before_relaxing_A": {"symbols": ["O", "O", "O", "O", "O", "O", "O", "O", "O", "O", "O", "O", "Zr", "Sn", "Sn", "Sn", "Sr", "Sr", "Sr", "Sr"], "cell": [[5.643, 0.0, 0.0], [0.0, 5.643, 0.0], [0.0, 0.0, 8.212802]], "positions": [[1.269675, 1.551825, -0.205311], [4.091175, 1.269675, 0.205311], [1.551825, 4.373325, -0.205311], [4.373325, 4.091175, 0.205311], [0.282162, 0.0, 2.053201], [2.539338, 2.8215, 2.053201], [1.269675, 1.551825, 4.311712], [4.091175, 1.269675, 3.90109], [1.551825, 4.373325, 4.311712], [4.373325, 4.091175, 3.90109], [-0.282162, 0.0, 6.159602], [3.103662, 2.8215, 6.159602], [0.0, 0.0, 0.0], [2.8215, 2.8215, 0.0], [0.0, 0.0, 4.106401], [2.8215, 2.8215, 4.106401], [2.8215, 0.0, 2.053201], [0.0, 2.8215, 2.053201], [2.8215, 0.0, 6.159602], [0.0, 2.8215, 6.159602]]}, "structure_after_relaxing_A": {"symbols": ["O", "O", "O", "O", "O", "O", "O", "O", "O", "O", "O", "O", "Zr", "Sn", "Sn", "Sn", "Sr", "Sr", "Sr", "Sr"], "cell": [[5.643, 0.0, 0.0], [0.0, 5.643, 0.0], [-0.001756, 0.021585, 8.242679]], "positions": [[1.173806, 1.692076, 7.997369], [3.969055, 1.173263, 0.244162], [1.67219, 4.491322, 7.998517], [4.467439, 3.972509, 0.24531], [0.316621, 0.06272, 2.079855], [2.477913, 2.895925, 2.071073], [1.18545, 1.646449, 4.38688], [4.004747, 1.197829, 3.850528], [1.636497, 4.466756, 4.392151], [4.455795, 4.018137, 3.855799], [5.324624, -0.041135, 6.162823], [3.163331, 2.76866, 6.171605], [0.0, 0.0, -0.0], [2.8215, 2.8215, -0.0], [-0.000878, 0.010793, 4.121339], [2.820622, 2.832293, 4.121339], [2.841189, -0.145983, 2.076613], [-0.030985, 2.683147, 2.079686], [2.800055, 0.167568, 6.166065], [0.029229, 2.981438, 6.162993]]}}, {"material": "KTaO₃", "is_an_ordered_model_of_an_alloy": false, "strains_along_the_cell_vectors_in_the_plane_percent": [0.0, 0.0], "principal_strains_in_the_plane_percent": [0.0, 0.0], "strain_along_the_growth_percent": -0.0, "mean_bonds_A": {"Ta–O": 1.995}, "mean_B_O_B_angles_degrees": {"in the plane": 180.0, "across the plane": 180.0}, "electronic_permittivity_r2scan": 4.91, "share_of_exact_exchange": 0.204, "orbitals_of_the_edges_r2scan": {"valence": {"O 2p": 1.0}, "conduction": {"Ta 5d": 1.0}}, "gap_eV": {"r²SCAN": 2.626, "HSE06": 3.579, "dielectric-dependent hybrid": 3.922, "that hybrid with spin–orbit coupling": 3.775}, "structure_before_relaxing_A": {"symbols": ["O", "O", "O", "O", "O", "O", "O", "O", "O", "O", "O", "O", "Ta", "Ta", "Ta", "Ta", "K", "K", "K", "K"], "cell": [[5.643, 0.0, 0.0], [0.0, 5.643, 0.0], [0.0, 0.0, 7.98]], "positions": [[1.269675, 1.551825, -0.19951], [4.091175, 1.269675, 0.19951], [1.551825, 4.373325, -0.19951], [4.373325, 4.091175, 0.19951], [0.282136, 0.0, 1.995], [2.539364, 2.8215, 1.995], [1.269675, 1.551825, 4.18951], [4.091175, 1.269675, 3.79049], [1.551825, 4.373325, 4.18951], [4.373325, 4.091175, 3.79049], [-0.282136, 0.0, 5.985], [3.103636, 2.8215, 5.985], [0.0, 0.0, 0.0], [2.8215, 2.8215, 0.0], [0.0, 0.0, 3.99], [2.8215, 2.8215, 3.99], [2.8215, 0.0, 1.995], [0.0, 2.8215, 1.995], [2.8215, 0.0, 5.985], [0.0, 2.8215, 5.985]]}, "structure_after_relaxing_A": {"symbols": ["O", "O", "O", "O", "O", "O", "O", "O", "O", "O", "O", "O", "Ta", "Ta", "Ta", "Ta", "K", "K", "K", "K"], "cell": [[5.643, 0.0, 0.0], [0.0, 5.643, 0.0], [0.0, 0.0, 7.979833]], "positions": [[1.410542, 1.410984, 7.979311], [4.232042, 1.410516, 0.000522], [1.410958, 4.232484, 7.979311], [4.232458, 4.232016, 0.000522], [0.000791, -5.2e-05, 1.994958], [2.820709, 2.821448, 1.994958], [1.410542, 1.410984, 3.990439], [4.232042, 1.410516, 3.989395], [1.410958, 4.232484, 3.990439], [4.232458, 4.232016, 3.989395], [5.642209, 5.2e-05, 5.984875], [2.822291, 2.821552, 5.984875], [0.0, -0.0, 0.0], [2.8215, 2.8215, 0.0], [0.0, -0.0, 3.989917], [2.8215, 2.8215, 3.989917], [2.821659, -0.000217, 1.994958], [-0.000159, 2.821283, 1.994958], [2.821341, 0.000217, 5.984875], [0.000159, 2.821717, 5.984875]]}}], "superlattice": {"thicknesses_A": {"KTaO₃": 21.9, "SrZr₀.₂₅Sn₀.₇₅O₃": 26.8}, "atoms_held": [1, 3, 6, 8, 11, 14, 17, 20, 23, 26, 29, 31, 34, 36, 39, 42, 45, 48, 51, 53, 56, 59, 63, 66, 70, 73, 76, 79, 82, 85, 89, 92, 95, 98, 102, 105, 108, 111, 115, 118], "structure_before_relaxing_A": {"symbols": ["O", "O", "O", "O", "O", "O", "O", "O", "O", "O", "O", "O", "O", "O", "O", "O", "O", "O", "O", "O", "O", "O", "O", "O", "O", "O", "O", "O", "O", "O", "O", "O", "O", "Ta", "Ta", "Ta", "Ta", "Ta", "Ta", "Ta", "Ta", "Ta", "Ta", "Ta", "K", "K", "K", "K", "K", "K", "K", "K", "K", "K", "K", "O", "O", "O", "O", "O", "O", "O", "O", "O", "O", "O", "O", "O", "O", "O", "O", "O", "O", "O", "O", "O", "O", "O", "O", "O", "O", "O", "O", "O", "O", "O", "O", "O", "O", "O", "O", "O", "O", "O", "Zr", "Zr", "Zr", "Sn", "Sn", "Sn", "Sn", "Sn", "Sn", "Sn", "Sn", "Sn", "Sn", "Sr", "Sr", "Sr", "Sr", "Sr", "Sr", "Sr", "Sr", "Sr", "Sr", "Sr", "Sr", "Sr"], "cell": [[5.643, 0.0, 0.0], [0.0, 5.643, 0.0], [-0.005707, 0.070151, 48.733248]], "positions": [[1.404835, 1.481135, 48.732725], [1.410542, 1.410984, 7.979311], [1.410542, 1.410984, 15.959144], [4.232042, 1.410516, 7.980355], [4.232042, 1.410516, 15.960188], [1.405251, 4.302635, 48.732725], [1.410958, 4.232484, 7.979311], [1.410958, 4.232484, 15.959144], [4.232458, 4.232016, 7.980355], [4.232458, 4.232016, 15.960188], [0.000791, 5.642948, 1.994958], [0.000791, 5.642948, 9.974791], [0.000791, 5.642948, 17.954624], [2.820709, 2.821448, 1.994958], [2.820709, 2.821448, 9.974791], [2.820709, 2.821448, 17.954624], [1.410542, 1.410984, 3.990439], [1.410542, 1.410984, 11.970272], [1.410542, 1.410984, 19.950105], [4.232042, 1.410516, 3.989395], [4.232042, 1.410516, 11.969228], [4.232042, 1.410516, 19.949061], [1.410958, 4.232484, 3.990439], [1.410958, 4.232484, 11.970272], [1.410958, 4.232484, 19.950105], [4.232458, 4.232016, 3.989395], [4.232458, 4.232016, 11.969228], [4.232458, 4.232016, 19.949061], [5.642209, 5.643052, 5.984875], [-0.000791, 5.643052, 13.964708], [2.822291, 2.821552, 5.984875], [2.822291, 2.821552, 13.964708], [2.822291, 2.821552, 21.944541], [-0.0, -0.0, -0.0], [-0.0, 5.643, 7.979833], [-0.0, 5.643, 15.959666], [2.8215, 2.8215, 7.979833], [2.8215, 2.8215, 15.959666], [-0.0, 5.643, 3.989917], [-0.0, 5.643, 11.96975], [-0.0, 5.643, 19.949583], [2.8215, 2.8215, 3.989917], [2.8215, 2.8215, 11.96975], [2.8215, 2.8215, 19.949583], [2.821659, 5.642783, 1.994958], [2.821659, 5.642783, 9.974791], [2.821659, 5.642783, 17.954624], [-0.000159, 2.821283, 1.994958], [-0.000159, 2.821283, 9.974791], [-0.000159, 2.821283, 17.954624], [2.821341, 5.643217, 5.984875], [2.821341, 5.643217, 13.964708], [0.000159, 2.821717, 5.984875], [0.000159, 2.821717, 13.964708], [0.000159, 2.821717, 21.944541], [1.175123, 1.675887, 23.759901], [1.173367, 1.697472, 32.00258], [1.171611, 1.719057, 40.245259], [3.968616, 1.178659, 24.249373], [3.96686, 1.200244, 32.492052], [3.965104, 1.221829, 40.734731], [3.969055, 1.173263, 0.244162], [1.673507, 4.475133, 23.761049], [1.671751, 4.496718, 32.003728], [1.669995, 4.518303, 40.246407], [4.467, 3.977905, 24.250521], [4.465244, 3.99949, 32.4932], [4.463488, 4.021075, 40.735879], [4.467439, 3.972509, 0.24531], [0.316182, 0.068116, 26.085066], [0.314426, 0.089701, 34.327745], [0.31267, 0.111286, 42.570424], [2.477474, 2.901321, 26.076284], [2.475718, 2.922906, 34.318963], [2.473962, 2.944491, 42.561642], [1.185011, 1.651845, 28.392091], [1.183255, 1.67343, 36.63477], [1.181499, 1.695015, 44.877449], [4.004308, 1.203225, 27.855739], [4.002552, 1.22481, 36.098418], [4.000796, 1.246395, 44.341097], [1.636058, 4.472152, 28.397362], [1.634302, 4.493737, 36.640041], [1.632546, 4.515322, 44.88272], [4.455356, 4.023533, 27.86101], [4.4536, 4.045118, 36.103689], [4.451844, 4.066703, 44.346368], [5.325941, 5.585676, 21.925355], [5.324185, 5.607261, 30.168034], [5.322429, 5.628846, 38.410713], [5.320673, 5.650431, 46.653392], [3.162892, 2.774056, 30.176816], [3.161136, 2.795641, 38.419495], [3.15938, 2.817226, 46.662174], [-0.000439, 5.648396, 24.005211], [-0.002195, 5.669981, 32.24789], [-0.003951, 5.691566, 40.490569], [2.821061, 2.826896, 24.005211], [2.819305, 2.848481, 32.24789], [2.817549, 2.870066, 40.490569], [2.8215, 2.8215, 0.0], [-0.001317, 5.659189, 28.12655], [-0.003073, 5.680774, 36.369229], [-0.004829, 5.702359, 44.611908], [2.820183, 2.837689, 28.12655], [2.818427, 2.859274, 36.369229], [2.816671, 2.880859, 44.611908], [2.84075, 5.502413, 26.081824], [2.838994, 5.523998, 34.324503], [2.837238, 5.545583, 42.567182], [5.611576, 2.688543, 26.084897], [5.60982, 2.710128, 34.327576], [5.608064, 2.731713, 42.570255], [2.801372, 0.151379, 21.928597], [2.799616, 0.172964, 30.171276], [2.79786, 0.194549, 38.413955], [2.796104, 0.216134, 46.656634], [0.02879, 2.986834, 30.168204], [0.027034, 3.008419, 38.410883], [0.025278, 3.030004, 46.653562]]}, "structure_after_relaxing_A": {"symbols": ["O", "O", "O", "O", "O", "O", "O", "O", "O", "O", "O", "O", "O", "O", "O", "O", "O", "O", "O", "O", "O", "O", "O", "O", "O", "O", "O", "O", "O", "O", "O", "O", "O", "Ta", "Ta", "Ta", "Ta", "Ta", "Ta", "Ta", "Ta", "Ta", "Ta", "Ta", "K", "K", "K", "K", "K", "K", "K", "K", "K", "K", "K", "O", "O", "O", "O", "O", "O", "O", "O", "O", "O", "O", "O", "O", "O", "O", "O", "O", "O", "O", "O", "O", "O", "O", "O", "O", "O", "O", "O", "O", "O", "O", "O", "O", "O", "O", "O", "O", "O", "O", "Zr", "Zr", "Zr", "Sn", "Sn", "Sn", "Sn", "Sn", "Sn", "Sn", "Sn", "Sn", "Sn", "Sr", "Sr", "Sr", "Sr", "Sr", "Sr", "Sr", "Sr", "Sr", "Sr", "Sr", "Sr", "Sr"], "cell": [[5.643, 0.0, 0.0], [0.0, 5.643, 0.0], [-0.005707, 0.070151, 48.733248]], "positions": [[1.406535, 1.431548, 48.514962], [1.410542, 1.410984, 7.979311], [1.408551, 1.414201, 15.948247], [4.232042, 1.410516, 7.980355], [4.231371, 1.41443, 15.965287], [1.356941, 4.311194, 48.510155], [1.410958, 4.232484, 7.979311], [1.409687, 4.234922, 15.946564], [4.232458, 4.232016, 7.980355], [4.230809, 4.2342, 15.964465], [0.063176, 5.641691, 1.968688], [0.000791, 5.642948, 9.974791], [0.025078, 5.643413, 17.942603], [2.764148, 2.823761, 2.029836], [2.820709, 2.821448, 9.974791], [2.787476, 2.826305, 17.9495], [1.406979, 1.40871, 4.010178], [1.410542, 1.410984, 11.970272], [1.437107, 1.387258, 20.01042], [4.238184, 1.408205, 3.970961], [4.232042, 1.410516, 11.969228], [4.224217, 1.411028, 19.900327], [1.408541, 4.239587, 4.011401], [1.410958, 4.232484, 11.970272], [1.425578, 4.256027, 20.009147], [4.23831, 4.23846, 3.972235], [4.232458, 4.232016, 11.969228], [4.203975, 4.264105, 19.912646], [5.634123, 5.644339, 5.98483], [-0.000791, 5.643052, 13.964708], [2.830351, 2.82219, 5.987854], [2.822291, 2.821552, 13.964708], [2.926127, 2.795393, 21.894349], [-0.018197, 0.00918, -0.000497], [0.0, 5.643, 7.979833], [0.002237, 5.646502, 15.952607], [2.8215, 2.8215, 7.979833], [2.819636, 2.825362, 15.955428], [0.005056, 5.64706, 4.001373], [0.0, 5.643, 11.96975], [-0.001728, 5.672814, 19.945239], [2.81743, 2.82595, 3.973386], [2.8215, 2.8215, 11.96975], [2.836538, 2.854345, 19.954128], [2.825791, 5.649811, 1.989919], [2.821659, 5.642783, 9.974791], [2.820914, 5.651567, 17.925551], [-0.006521, 2.828899, 1.991318], [-0.000159, 2.821283, 9.974791], [0.002334, 2.829511, 17.940285], [2.823882, 5.644428, 5.984646], [2.821341, 5.643217, 13.964708], [-0.001558, 2.822889, 5.984636], [0.000159, 2.821717, 13.964708], [0.011094, 2.853735, 21.982329], [1.225384, 1.61645, 23.919205], [1.173367, 1.697472, 32.00258], [1.167736, 1.723889, 40.263797], [3.985005, 1.172951, 24.143988], [3.96686, 1.200244, 32.492052], [3.957035, 1.213152, 40.726899], [4.297659, 1.425125, -0.022425], [1.710033, 4.486304, 23.839614], [1.671751, 4.496718, 32.003728], [1.675766, 4.523185, 40.264368], [4.4364, 4.00224, 24.239643], [4.465244, 3.99949, 32.4932], [4.473351, 4.01172, 40.727633], [4.227471, 4.294805, -0.02799], [0.272842, 0.039839, 26.103152], [0.314426, 0.089701, 34.327745], [0.272821, 0.100798, 42.576897], [2.522087, 2.892006, 26.100856], [2.475718, 2.922906, 34.318963], [2.515726, 2.934823, 42.566854], [1.182112, 1.654627, 28.381883], [1.183255, 1.67343, 36.63477], [1.12907, 1.735161, 44.823011], [3.999056, 1.19016, 27.876967], [4.002552, 1.22481, 36.098418], [3.966574, 1.201164, 44.432614], [1.646074, 4.477472, 28.394087], [1.634302, 4.493737, 36.640041], [1.674866, 4.554889, 44.830555], [4.475862, 4.004452, 27.89875], [4.4536, 4.045118, 36.103689], [4.48434, 4.027736, 44.441546], [5.502752, 5.638834, 21.88208], [5.329611, 5.609614, 30.177487], [5.322429, 5.628846, 38.410713], [5.441987, 5.690767, 46.690215], [3.159832, 2.769942, 30.185591], [3.161136, 2.795641, 38.419495], [3.041421, 2.848946, 46.663436], [0.030627, 5.626131, 24.037], [-0.002195, 5.669981, 32.24789], [-0.008945, 5.692038, 40.490453], [2.817539, 2.817527, 24.032998], [2.819305, 2.848481, 32.24789], [2.822282, 2.870274, 40.488306], [2.820287, 2.829412, -0.012051], [-0.002943, 5.655383, 28.141489], [-0.003073, 5.680774, 36.369229], [0.006335, 5.692564, 44.623977], [2.828865, 2.837743, 28.140005], [2.818427, 2.859274, 36.369229], [2.801903, 2.869153, 44.6183], [2.839711, 5.525408, 26.068944], [2.838994, 5.523998, 34.324503], [2.829696, 5.554304, 42.578349], [5.629212, 2.698141, 26.089484], [5.60982, 2.710128, 34.327576], [5.615967, 2.741662, 42.58392], [2.836833, 0.070647, 21.991409], [2.801889, 0.171584, 30.172618], [2.79786, 0.194549, 38.413955], [2.828075, 0.117268, 46.700668], [0.029655, 2.98385, 30.167951], [0.027034, 3.008419, 38.410883], [-0.020182, 2.936593, 46.701606]]}}, "run_times": ["r²SCAN relaxation of a strained layer in the DFT code, 4 runs (20 atoms): 20 to 66 s each on 16 vCPUs (AMD EPYC, Intel Xeon).", "r²SCAN bands and permittivity of a strained layer in the DFT code, 2 runs (20 atoms): 50 to 108 s each on 16 vCPUs (AMD EPYC).", "r²SCAN, HSE06, dielectric-dependent hybrid and spin–orbit levels of a strained layer in the DFT code, 2 runs (20 atoms): 105 to 205 s each on 16 vCPUs (AMD EPYC, Intel Xeon).", "r²SCAN relaxation of the superlattice (120 atoms): 159 s on 16 vCPUs (AMD EPYC)."]}